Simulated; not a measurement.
{"formula": "CuFeAlO4", "space_group": "C222_1", "property": "relaxed structure and formation energy", "method": {"name": "r²SCAN+U (U = 2.5 eV on Fe)", "program": "dft", "known_error": "On oxides and halides with a U in our tests, it missed measured formation enthalpies by 0.03 eV per atom and volumes by 1% on average. Its competing phases and elements may have used any of our builds. Put on one zero, their energies agreed within 0.13 meV per atom in nine of ten, but about one magnetic run in fifty ended in another state."}, "notes": ["A learned potential took the relaxation's first steps, and DFT finished it. No distortion of lower symmetry was looked for, except any that an order of spins or orbitals brings, so the crystal may be unstable against one.", "The hull is built from a list of measured and predicted phases of these elements, in the same method. Most of those were relaxed by a learned potential and then loosely by DFT, which in a few left the potential's cell as it was.", "The energies of the metals with a U, and of O₂, F₂ and Cl₂, each have a shift that is fitted to measured formation enthalpies.", "A label such as Al1 counts that element's sites, in the structure's order.", "The formation energy is relative to fcc Cu, Fe's fitted energy, fcc Al and O₂'s fitted energy.", "Our list of phases has no other structure of this formula, so none was compared.", "r²SCAN binds monovalent Cu in oxides too weakly against divalent Cu and the metal, by about 0.1 eV for each Cu atom in our test against measurement. So it makes Cu₂O unstable against CuO and Cu, though the real one is stable.", "r²SCAN+U can choose the wrong magnetic order, or give one to a crystal that really has none."], "caution": "Some of these results are doubtful; see the notes after them.", "structure": {"cell": {"a": 8.036, "b": 8.637, "c": 8.12}, "sites": [["Cu", "8c", 0.1222, 0.1219, 0.1227], ["Fe", "8c", 0.131, 0.3691, 0.3735], ["Al", "4a", 0.754, 0, 0], ["Al", "4b", 0, 0.7352, 0.25], ["O", "8c", 0.12, 0.1285, 0.375], ["O", "8c", 0.1214, 0.3902, 0.1312], ["O", "8c", 0.126, 0.1457, 0.877], ["O", "8c", 0.1324, 0.3836, 0.6209]], "relaxed_in": "r²SCAN+U (U = 2.5 eV on Fe)", "before_relaxation": {"source": "a calculated one from the Open Quantum Materials Database", "space_group": "P4_122", "cell": {"a": 5.877, "c": 8.033}, "sites": [["Cu", "4a", 0, 0.2456, 0], ["Fe", "4b", 0.5, 0.2425, 0], ["Al", "4c", 0.2527, 0.2527, 0.375], ["O", "8d", 0.0025, 0.259, 0.2461], ["O", "8d", 0.2592, 0.4988, 0.9959]]}}, "values": {"formation_energy_eV_per_atom": -1.965, "energy_above_hull_meV_per_atom": 98, "band_gap_eV": 1.15, "gap_is_direct": false, "least_direct_gap_eV": 1.22, "density_g_per_cm3": 4.96, "volume_Å3_per_atom": 10.06, "magnetic_order": "antiferromagnetic", "kind_of_order_is_decided_in_this_method": true, "net_moment_μB_per_formula_unit": 0.0, "dimensions_of_bonding": 3, "is_polar": false, "nearest_neighbours_Å": {"Al–O": 1.77, "Cu–O": 1.95, "Fe–O": 1.96}, "neighbours": {"Cu": "6 O (4 at 1.95 to 2.05 and 2 at 2.31 to 2.32 Å), 1 Fe at 2.83 Å and 2 Cu at 2.85 and 2.90 Å [CuO₆ octahedron, uneven bonds, angles 86 to 96°]", "Fe": "6 O at 1.96 to 2.14 Å [FeO₆ octahedron, angles 85 to 96°]", "Al1 and Al2": "4 O at 1.77 to 1.81 Å [AlO₄ tetrahedron]", "O1": "1 Al at 1.81 Å, 2 Cu at 1.95 and 2.05 Å and 1 Fe at 2.08 Å", "O2": "1 Al at 1.78 Å, 2 Fe at 1.98 and 2.04 Å and 1 Cu at 2.32 Å", "O3": "1 Al at 1.77 Å, 1 Fe at 1.96 Å and 2 Cu at 2.01 and 2.31 Å", "O4": "1 Al at 1.81 Å, 1 Cu at 1.97 Å and 2 Fe at 2.01 and 2.14 Å"}, "shortest_distances_of_other_pairs_Å": {"Fe–Fe": 2.91, "Cu–Al": 3.29, "Fe–Al": 3.34, "Al–Al": 3.52}, "lowest_mixture_of_other_formulas": [{"formula": "Al2O3", "space_group": "R-3c", "share_of_atoms": 0.357, "formation_energy_eV_per_atom": -3.397, "structure_is_from": "the Materials Project"}, {"formula": "Fe2O3", "space_group": "R-3c", "share_of_atoms": 0.357, "formation_energy_eV_per_atom": -1.703, "structure_is_from": "the Materials Project"}, {"formula": "CuO", "space_group": "C2/c", "share_of_atoms": 0.286, "formation_energy_eV_per_atom": -0.845, "structure_is_from": "the Materials Project"}], "energy_above_that_mixture_meV_per_atom": 98}, "notes_on_the_results": {"notes": ["The crystal's relaxation began in space group P4_122 with 28 atoms in the primitive cell, and didn't keep that symmetry.", "Through its 6 O, Cu shares edges with 2 Cu and 4 Fe, and corners with 6 Al. Through its 6 O, Fe shares edges with 4 Cu and 2 Fe, and corners with 6 Al. Through its 4 O, each Al shares corners with 6 Cu and 6 Fe.", "Occupations of the d shells' natural orbitals, out of 1 for each spin, with U = 2.5 eV on Fe: Fe, majority 1.00 × 3, 0.99 × 2 and minority 0.27, 0.24, 0.10, 0.09, 0.08.", "The band gap is indirect, from Γ to a point near k = (0.55, 0, 0). The least direct gap lies at a point near k = (0.36, 0, 0). Here k is in the reciprocal axes of the conventional cell.", "The crystal has moments on Cu, which has no U, and in our tests on such compounds the gap in r²SCAN+U was typically a third of HSE06's."]}, "run_times": {"relaxation_and_ground_state": ["The learned potential PET-OMat, first guess at the structure, which DFT may not use (28 atoms): 9 s on 4 vCPUs (Intel Xeon).", "r²SCAN+U single point, 6 runs (28 atoms): from 29 s (64 k-points, light settings) to 58 s (36 k-points, spin-polarised) on 4 vCPUs (Intel Xeon), summing to 4.5 min.", "r²SCAN+U single point, 20 runs (spin-polarised): from 23 s (28 atoms, 64 k-points, light settings) to 3.2 min (56 atoms, 96 k-points) on 16 vCPUs, summing to 20 min.", "r²SCAN+U search for the lowest filling of the orbitals (28 atoms, 8 k-points, spin-polarised, light settings): 48 s on 4 vCPUs (Intel Xeon).", "r²SCAN+U relaxation, 4 runs (spin-polarised): from 46 s (28 atoms, 64 k-points, 7 steps) to 4.4 min (56 atoms, 96 k-points, 5 steps) on 16 vCPUs (Intel Xeon), summing to 9.0 min.", "r²SCAN+U single point with band energies, 3 runs (28 atoms, 150 k-points, spin-polarised): from 64 s (bands at 9 k-points) to 86 s (bands at 78 k-points) on 16 vCPUs (Intel Xeon), summing to 3.8 min.", "Together these used 9.1 vCPU-hours."]}}